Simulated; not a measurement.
{"formula": "Li3N", "space_group": "P6/mmm", "property": "how the gap and the moments change with volume and pressure", "method": {"name": "a calculation under pressure, starting from the crystal as relaxed in optB88-vdW", "program": "VASP 6.6.1", "run_in": "optB88-vdW", "as_run": ["VASP calculated the response to pressure, in optB88-vdW."], "in_general": "The crystal is held at 2% less and more volume, or 1% if its gap is narrow, with its shape and atoms relaxed, in the ground state's own method and magnetic order. The gap is that method's own, and not a hybrid's. No slope counts where the two sides differ widely, as when another band edge or spin state takes over. Our DFT code or VASP gives each cell's forces, stress, moments and levels. Our DFT code relaxes the atoms, and our own scripts do so for VASP, whose stress they correct for its cutoff. They also choose the cells and take differences."}, "notes": ["These calculations were built for searches that have targets. A number that is said to meet or count for no target, or not to be judged, is one that we don't rely on."], "values": {"gap's_slope_with_the_logarithm_of_the_volume_in_eV": null, "gap's_slope_with_pressure_in_meV_per_GPa": null, "least_direct_gap's_slope_with_the_logarithm_of_the_volume_in_eV": -2.95, "growth_of_the_moments_for_1%_more_volume_in_%": null, "bulk_modulus_under_hydrostatic_pressure_in_GPa": 55}, "structure": {"cell": {"a": 3.618, "c": 3.854}, "sites": [["Li", "1a", 0, 0, 0], ["Li", "2d", "1/3", "2/3", 0.5], ["N", "1b", 0, 0, 0.5]], "relaxed_in": "optB88-vdW", "starting_structure": "a measured one from the Crystallography Open Database"}, "notes_on_the_results": {"notes": ["VASP calculated the response to pressure, in optB88-vdW.", "Under pressure: with 2% less and more volume (steps of 0.02 in ln V), and the shape and atoms relaxed, the pressure changes by +1.14 and −1.05 GPa, which is a bulk modulus of 54.8 GPa. Each 1% of volume changes a by 0.33% and c by 0.34%.", "The optB88-vdW gap changes by +31 meV when squeezed and by −54 meV when stretched. Those make no single slope, as the bottom of the conduction bands moves to another k-point when squeezed. The squeezed side alone gives a dE/d ln V of −1.57 eV and the stretched side −2.69, and neither counts for a target.", "The least direct gap changes by +59 meV when squeezed and by −59 meV when stretched, so its dE/d ln V is −2.95 eV and its dE/dP is 53.8 meV per GPa."]}, "run_times": {"this_calculation": ["The learned potential PET-OMat, finite-difference Hessian to precondition DFT's relaxation, 5 runs (4 atoms): 1 s each on 4 vCPUs (Intel Xeon), summing to 5 s.", "VASP, optB88-vdW relaxation in a fixed cell, 5 runs (4 atoms, 10×10×10 k-mesh, 1 step): 15 to 20 s each on 16 vCPUs, summing to 90 s.", "VASP, optB88-vdW single point with band energies, 3 runs (4 atoms, 294 k-points, bands at 58 k-points): 14 to 81 s each on 16 vCPUs, summing to 1.9 min.", "Together these used 55 vCPU-minutes."]}}